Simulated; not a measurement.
{"series": "Guests making the same hops into vacancies of amorphous Ti₄₇N₃₃O₂₀: hop 2, between sites of Ti", "what_changes": "the guest", "about": "These values are gathered from the members' own records, and the series may have further members that aren't given here. A pair of members is compared in the methods that have both. The methods disagree on it if two put it in opposite orders, each by more than any stated margin, and it's otherwise too close to tell if one is within that margin. Signs are counted likewise. A percentage is null where the mean size is within the margin. Agreement between methods doesn't show that they're right.", "quantities": [{"quantity": "the energy of putting the guest on that site, against both elements, in eV", "methods_and_checks": ["Plane-wave PAW DFT, on paths that a learned potential proposed, in cells of 100 to 120 atoms that learned potentials quenched. The other methods are single points on them, and PBEsol's and RPBE's are scaled to their own volumes. This sort of host hasn't been checked. In metallic glasses, changes between guests in the main method's mean activation over the host's own atom missed those in measured activation energies of diffusion by 105% of their size. Sites differ, and one guest's barriers in one host scatter by a median 60% of their mean."], "members": [{"member": "Li", "r²SCAN": 0.63, "PBEsol": 0.96, "RPBE": 0.51}, {"member": "Be", "r²SCAN": 1.88, "PBEsol": 1.99, "RPBE": 1.67}, {"member": "B", "note": "With no vacancy beside it, the guest slid 1.2 Å off the site.", "r²SCAN": 3.77, "RPBE": 3.41}, {"member": "Na", "r²SCAN": 1.77, "PBEsol": 2.24, "RPBE": 1.85}, {"member": "Mg", "r²SCAN": 1.42, "PBEsol": 1.69, "RPBE": 1.38}, {"member": "Al", "r²SCAN": 2.22, "PBEsol": 2.32, "RPBE": 2.08}, {"member": "Si", "PBEsol": 3.68, "RPBE": 3.55}, {"member": "P", "r²SCAN": 3.81, "PBEsol": 3.81, "RPBE": 3.59}, {"member": "V", "r²SCAN": 1.16, "PBEsol": 1.29, "RPBE": 1.19}, {"member": "Cr"}, {"member": "Mn"}, {"member": "Fe"}, {"member": "Co"}, {"member": "Ni"}, {"member": "Cu", "r²SCAN": 2.96, "PBEsol": 3.24, "RPBE": 2.76}, {"member": "Zn", "r²SCAN": 3.33, "PBEsol": 3.55, "RPBE": 3.2}, {"member": "Ga", "r²SCAN": 4.13, "PBEsol": 4.08, "RPBE": 3.83}, {"member": "Ge", "r²SCAN": 4.53, "PBEsol": 4.38, "RPBE": 4.14}, {"member": "Y", "r²SCAN": 0.61, "PBEsol": 0.53, "RPBE": 0.57}, {"member": "Zr", "r²SCAN": 0.06, "PBEsol": -0.03, "RPBE": 0.02}, {"member": "Nb", "r²SCAN": 1.16, "PBEsol": 1.04, "RPBE": 1.05}, {"member": "Mo", "r²SCAN": 2.45, "PBEsol": 2.29, "RPBE": 2.23}, {"member": "Ru", "r²SCAN": 3.04, "PBEsol": 3.1, "RPBE": 2.86}, {"member": "Rh", "r²SCAN": 2.89, "PBEsol": 3.01, "RPBE": 2.61}, {"member": "Pd", "r²SCAN": 2.92, "PBEsol": 3.09, "RPBE": 2.74}, {"member": "Ag", "r²SCAN": 4.12, "PBEsol": 4.25, "RPBE": 3.94}, {"member": "In", "r²SCAN": 5.34, "PBEsol": 5.44, "RPBE": 5.27}, {"member": "Sn", "r²SCAN": 5.78, "PBEsol": 5.58, "RPBE": 5.36}, {"member": "Sb", "r²SCAN": 6.38, "PBEsol": 6.03, "RPBE": 5.88}, {"member": "La", "r²SCAN": 2.56, "PBEsol": 2.35, "RPBE": 2.28}, {"member": "Hf", "r²SCAN": 0.2, "RPBE": 0.22}, {"member": "Ta", "r²SCAN": 1.42, "PBEsol": 1.25, "RPBE": 1.3}, {"member": "W", "r²SCAN": 3.18, "PBEsol": 2.86, "RPBE": 2.87}, {"member": "Re", "r²SCAN": 3.79, "PBEsol": 3.63, "RPBE": 3.56}, {"member": "Ir", "r²SCAN": 3.96, "PBEsol": 4.01, "RPBE": 3.7}, {"member": "Pt", "note": "With no vacancy beside it, the guest slid 1.0 Å off the site.", "r²SCAN": 3.49, "PBEsol": 3.71, "RPBE": 3.24}, {"member": "Au", "r²SCAN": 4.44, "PBEsol": 4.5, "RPBE": 4.13}, {"member": "Bi", "r²SCAN": 6.95, "PBEsol": 6.58, "RPBE": 6.42}]}, {"quantity": "the guest's binding to the vacancy, positive where they attract, in eV", "methods_and_checks": ["Plane-wave PAW DFT, on paths that a learned potential proposed, in cells of 100 to 120 atoms that learned potentials quenched. The other methods are single points on them, and PBEsol's and RPBE's are scaled to their own volumes. This sort of host hasn't been checked. In metallic glasses, changes between guests in the main method's mean activation over the host's own atom missed those in measured activation energies of diffusion by 105% of their size. Sites differ, and one guest's barriers in one host scatter by a median 60% of their mean."], "members": [{"member": "Li", "r²SCAN": -0.61, "PBEsol": -0.59, "RPBE": -0.53}, {"member": "Be", "note": "The guest's places with and without the vacancy are 2.4 Å apart, so the difference between two sites would count as binding."}, {"member": "B", "note": "The guest's places with and without the vacancy are 1.4 Å apart, so the difference between two sites might count as binding."}, {"member": "Na", "r²SCAN": -0.53, "PBEsol": -0.5, "RPBE": -0.44}, {"member": "Mg", "r²SCAN": 0.04, "PBEsol": 0.03, "RPBE": 0.04}, {"member": "Al", "r²SCAN": 0.51, "PBEsol": 0.46, "RPBE": 0.43}, {"member": "Si", "note": "The guest's places with and without the vacancy are 1.3 Å apart, so the difference between two sites might count as binding."}, {"member": "P", "note": "The guest's places with and without the vacancy are 1.3 Å apart, so the difference between two sites might count as binding."}, {"member": "V", "r²SCAN": 0.0, "PBEsol": -0.08, "RPBE": -0.05}, {"member": "Cr"}, {"member": "Mn"}, {"member": "Fe"}, {"member": "Co"}, {"member": "Ni"}, {"member": "Cu", "note": "The guest's places with and without the vacancy are 2.4 Å apart, so the difference between two sites would count as binding."}, {"member": "Zn", "note": "The guest's places with and without the vacancy are 2.5 Å apart, so the difference between two sites would count as binding."}, {"member": "Ga", "note": "Its record lists a doubt.", "r²SCAN": 0.36, "PBEsol": 0.27, "RPBE": 0.21}, {"member": "Ge", "note": "Its record lists a doubt.", "r²SCAN": 0.21, "PBEsol": 0.41, "RPBE": 0.24}, {"member": "Y", "r²SCAN": 0.49, "PBEsol": 0.44, "RPBE": 0.45}, {"member": "Zr", "r²SCAN": 0.15, "PBEsol": 0.16}, {"member": "Nb", "r²SCAN": 0.1, "PBEsol": 0.08, "RPBE": 0.08}, {"member": "Mo", "r²SCAN": 0.04, "PBEsol": 0.06, "RPBE": 0.02}, {"member": "Ru", "r²SCAN": -0.56, "PBEsol": -0.51, "RPBE": -0.54}, {"member": "Rh", "r²SCAN": -0.72, "PBEsol": -0.68, "RPBE": -0.74}, {"member": "Pd", "r²SCAN": -0.61, "PBEsol": -0.53, "RPBE": -0.56}, {"member": "Ag", "note": "Its record lists a doubt.", "r²SCAN": -0.37, "PBEsol": -0.38, "RPBE": -0.32}, {"member": "In", "r²SCAN": 0.6, "PBEsol": 0.57, "RPBE": 0.51}, {"member": "Sn", "r²SCAN": 0.49, "PBEsol": 0.47, "RPBE": 0.42}, {"member": "Sb", "note": "Its record lists a doubt.", "r²SCAN": 0.78, "PBEsol": 0.88, "RPBE": 0.73}, {"member": "La", "note": "The pair falls from its start with hardly any barrier, so that is no resting place."}, {"member": "Hf", "r²SCAN": 0.29, "PBEsol": 0.27, "RPBE": 0.27}, {"member": "Ta", "r²SCAN": 0.3, "PBEsol": 0.26, "RPBE": 0.28}, {"member": "W", "r²SCAN": 0.33, "PBEsol": 0.3, "RPBE": 0.28}, {"member": "Re", "r²SCAN": 0.26, "PBEsol": 0.27, "RPBE": 0.25}, {"member": "Ir", "note": "Its record lists a doubt.", "r²SCAN": 0.1, "PBEsol": 0.06, "RPBE": 0.04}, {"member": "Pt", "note": "The guest's places with and without the vacancy are 1.1 Å apart, so the difference between two sites might count as binding."}, {"member": "Au", "note": "Its record lists a doubt.", "r²SCAN": -0.66, "PBEsol": -0.54, "RPBE": -0.66}, {"member": "Bi", "note": "The guest's places with and without the vacancy are 1.1 Å apart, so the difference between two sites might count as binding."}]}, {"quantity": "the hop's barrier, in eV", "methods_and_checks": ["Plane-wave PAW DFT, on paths that a learned potential proposed, in cells of 100 to 120 atoms that learned potentials quenched. The other methods are single points on them, and PBEsol's and RPBE's are scaled to their own volumes. This sort of host hasn't been checked. In metallic glasses, changes between guests in the main method's mean activation over the host's own atom missed those in measured activation energies of diffusion by 105% of their size. Sites differ, and one guest's barriers in one host scatter by a median 60% of their mean."], "members": [{"member": "Li", "r²SCAN": 0.05, "PBEsol": 0.07, "RPBE": 0.07}, {"member": "Be", "note": "From both sites the guest relaxed to within 1 Å of one place, so it makes no hop between them."}, {"member": "B", "note": "From both sites the guest relaxed to within 1 Å of one place, so it makes no hop between them."}, {"member": "Na", "r²SCAN": 0.5, "PBEsol": 0.32, "RPBE": 0.37}, {"member": "Mg", "r²SCAN": 0.28, "PBEsol": 0.33, "RPBE": 0.3}, {"member": "Al", "r²SCAN": 0.17, "PBEsol": 0.25, "RPBE": 0.23}, {"member": "Si", "r²SCAN": 0.72, "PBEsol": 0.8, "RPBE": 0.74}, {"member": "P", "r²SCAN": 0.64, "PBEsol": 0.61, "RPBE": 0.67}, {"member": "Ti", "r²SCAN": 0.71, "PBEsol": 0.8, "RPBE": 0.75}, {"member": "V", "r²SCAN": 0.96, "PBEsol": 1.09, "RPBE": 1.02}, {"member": "Cr"}, {"member": "Mn"}, {"member": "Fe"}, {"member": "Co"}, {"member": "Ni"}, {"member": "Cu", "note": "From both sites the guest relaxed to within 1 Å of one place, so it makes no hop between them."}, {"member": "Zn", "note": "From both sites the guest relaxed to within 1 Å of one place, so it makes no hop between them."}, {"member": "Ga", "note": "Its record lists a doubt.", "r²SCAN": 0.2, "PBEsol": 0.32, "RPBE": 0.29}, {"member": "Ge", "note": "Its record lists a doubt.", "r²SCAN": 0.16, "PBEsol": 0.11, "RPBE": 0.15}, {"member": "Y", "r²SCAN": 0.54, "PBEsol": 0.47, "RPBE": 0.5}, {"member": "Zr", "r²SCAN": 0.7, "PBEsol": 0.7, "RPBE": 0.72}, {"member": "Nb", "r²SCAN": 1.16, "PBEsol": 1.05, "RPBE": 1.12}, {"member": "Mo", "r²SCAN": 1.66, "PBEsol": 1.62, "RPBE": 1.63}, {"member": "Ru", "r²SCAN": 0.28, "PBEsol": 0.36, "RPBE": 0.49}, {"member": "Rh", "r²SCAN": 0.23, "PBEsol": 0.26, "RPBE": 0.28}, {"member": "Pd", "r²SCAN": 0.29, "PBEsol": 0.22, "RPBE": 0.31}, {"member": "Ag", "note": "Its record lists a doubt.", "r²SCAN": 0.21, "PBEsol": 0.17, "RPBE": 0.25}, {"member": "In", "r²SCAN": 0.22, "PBEsol": 0.24, "RPBE": 0.24}, {"member": "Sn", "r²SCAN": 0.5, "PBEsol": 0.44, "RPBE": 0.53}, {"member": "Sb", "note": "Its record lists a doubt.", "r²SCAN": 0.05, "PBEsol": -0.03, "RPBE": 0.0}, {"member": "La", "note": "The guest hardly rests at its start, as its path rises by under 0.05 eV, on the band or in the single points."}, {"member": "Hf", "r²SCAN": 0.73, "PBEsol": 0.8, "RPBE": 0.77}, {"member": "Ta", "r²SCAN": 1.12, "PBEsol": 1.13, "RPBE": 1.12}, {"member": "W", "r²SCAN": 1.63, "PBEsol": 1.58, "RPBE": 1.61}, {"member": "Re", "PBEsol": 2.1, "RPBE": 2.12}, {"member": "Ir", "note": "Its record lists a doubt.", "r²SCAN": 0.71, "PBEsol": 0.56, "RPBE": 0.55}, {"member": "Pt", "note": "Its record lists a doubt.", "r²SCAN": 0.64, "PBEsol": 0.4, "RPBE": 0.54}, {"member": "Au", "note": "Its record lists a doubt.", "r²SCAN": 0.16, "PBEsol": 0.23, "RPBE": 0.17}, {"member": "Bi", "note": "Its record lists a doubt.", "r²SCAN": 0.08, "PBEsol": -0.03, "RPBE": 0.03}]}, {"quantity": "the energy of forming the vacancy beside the guest and making the hop, over that for the host's own atom, in eV", "methods_and_checks": ["Plane-wave PAW DFT, on paths that a learned potential proposed, in cells of 100 to 120 atoms that learned potentials quenched. The other methods are single points on them, and PBEsol's and RPBE's are scaled to their own volumes. This sort of host hasn't been checked. In metallic glasses, changes between guests in the main method's mean activation over the host's own atom missed those in measured activation energies of diffusion by 105% of their size. Sites differ, and one guest's barriers in one host scatter by a median 60% of their mean."], "members": [{"member": "Li", "r²SCAN": -0.05, "PBEsol": -0.14, "RPBE": -0.16}, {"member": "Be", "note": "From both sites the guest relaxed to within 1 Å of one place, so it makes no hop between them."}, {"member": "B", "note": "From both sites the guest relaxed to within 1 Å of one place, so it makes no hop between them."}, {"member": "Na", "r²SCAN": 0.33, "PBEsol": 0.02, "RPBE": 0.06}, {"member": "Mg", "r²SCAN": -0.47, "PBEsol": -0.51, "RPBE": -0.49}, {"member": "Al", "r²SCAN": -1.05, "PBEsol": -1.02, "RPBE": -0.94}, {"member": "Si", "note": "The guest's places with and without the vacancy are 1.3 Å apart, so the difference between two sites might count as binding."}, {"member": "P", "note": "The guest's places with and without the vacancy are 1.3 Å apart, so the difference between two sites might count as binding."}, {"member": "V", "r²SCAN": 0.25, "PBEsol": 0.36, "RPBE": 0.31}, {"member": "Cr"}, {"member": "Mn"}, {"member": "Fe"}, {"member": "Co"}, {"member": "Ni"}, {"member": "Cu", "note": "From both sites the guest relaxed to within 1 Å of one place, so it makes no hop between them."}, {"member": "Zn", "note": "From both sites the guest relaxed to within 1 Å of one place, so it makes no hop between them."}, {"member": "Ga", "note": "Its record lists a doubt.", "r²SCAN": -0.87, "PBEsol": -0.75, "RPBE": -0.67}, {"member": "Ge", "note": "Its record lists a doubt.", "r²SCAN": -0.77, "PBEsol": -1.1, "RPBE": -0.84}, {"member": "Y", "r²SCAN": -0.67, "PBEsol": -0.78, "RPBE": -0.7}, {"member": "Zr", "r²SCAN": -0.16, "PBEsol": -0.26, "RPBE": -0.16}, {"member": "Nb", "r²SCAN": 0.36, "PBEsol": 0.17, "RPBE": 0.29}, {"member": "Mo", "r²SCAN": 0.91, "PBEsol": 0.76, "RPBE": 0.86}, {"member": "Ru", "r²SCAN": 0.14, "PBEsol": 0.07, "RPBE": 0.28}, {"member": "Rh", "r²SCAN": 0.25, "PBEsol": 0.14, "RPBE": 0.27}, {"member": "Pd", "r²SCAN": 0.19, "PBEsol": -0.05, "RPBE": 0.12}, {"member": "Ag", "note": "Its record lists a doubt.", "PBEsol": -0.25, "RPBE": -0.18}, {"member": "In", "r²SCAN": -1.09, "PBEsol": -1.14, "RPBE": -1.03}, {"member": "Sn", "r²SCAN": -0.7, "PBEsol": -0.83, "RPBE": -0.64}, {"member": "Sb", "note": "Its record lists a doubt.", "r²SCAN": -1.43, "PBEsol": -1.72, "RPBE": -1.48}, {"member": "La", "note": "The guest hardly rests at its start, as its path rises by under 0.05 eV, on the band or in the single points."}, {"member": "Hf", "r²SCAN": -0.27, "PBEsol": -0.27, "RPBE": -0.25}, {"member": "Ta", "r²SCAN": 0.11, "PBEsol": 0.07, "RPBE": 0.09}, {"member": "W", "r²SCAN": 0.6, "PBEsol": 0.48, "RPBE": 0.58}, {"member": "Re", "PBEsol": 1.02, "RPBE": 1.12}, {"member": "Ir", "note": "Its record lists a doubt.", "r²SCAN": -0.11, "PBEsol": -0.3, "RPBE": -0.24}, {"member": "Pt", "note": "The guest's places with and without the vacancy are 1.1 Å apart, so the difference between two sites might count as binding."}, {"member": "Au", "note": "Its record lists a doubt.", "r²SCAN": 0.11, "PBEsol": -0.02, "RPBE": 0.08}, {"member": "Bi", "note": "The guest's places with and without the vacancy are 1.1 Å apart, so the difference between two sites might count as binding."}]}]}